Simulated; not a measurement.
{"formula": "KAg2PS4", "space_group": "I-42m", "property": "relaxed structure and ground state", "method": {"name": "vdW-DF-cx", "program": "VASP 6.6.1", "in_general": "The crystal is relaxed with density functional theory in VASP, a plane-wave PAW code, using vdW-DF-cx, a nonlocal van der Waals functional, with spin. DFT starts from a learned potential's guess (PET-MAD or PET-OMat) where that lies near the starting structure, and from the starting structure too where the guess goes far. A few collinear magnetic orders are tried wherever a moment survives, and the relaxation keeps the starting symmetry unless such an order lowers it. All this is at 0 K, for perfectly ordered crystals, without zero-point energy, spin–orbit coupling or a Hubbard U. VASP gives the energies, forces and stresses, and our own optimiser moves the atoms and the cell, with the stress corrected for the finite cutoff."}, "structure": {"cell": {"a": 6.594, "c": 8.061}, "sites": [["K", "2a", 0, 0, 0], ["Ag", "4d", 0, 0.5, 0.25], ["P", "2b", 0, 0, 0.5], ["S", "8i", 0.1843, 0.1843, 0.3579]], "relaxed_in": "vdW-DF-cx", "starting_structure": "a measured one from the Crystallography Open Database", "before_relaxation": {"space_group": "I-42m", "cell": {"a": 6.647, "c": 8.169}, "sites": [["K", "2a", 0, 0, 0], ["Ag", "4d", 0, 0.5, 0.25], ["P", "2b", 0, 0, 0.5], ["S", "8i", 0.1813, 0.1813, 0.3602]]}}, "values": {"volume_Å3_per_atom": 21.91, "density_g_per_cm3": 3.92, "formation_energy_eV_per_atom": -0.493, "band_gap_eV": 1.04, "least_direct_gap_eV": 1.56, "magnetic_order": "none"}, "measured": ["Measured at an unlisted temperature: a = 6.647 Å and c = 8.169 Å (Wu and Bensch, Journal of Solid State Chemistry, 2008; COD 1509658). The relaxed volume is 2.9% smaller. In the measured cell, the relaxed fractional coordinates put every atom within 0.04 Å of its measured place."], "notes_on_the_results": {"notes": ["Relaxed KAg₂PS₄: space group I-42m, 8 atoms in the primitive cell, 21.91 Å³ per atom, 3.92 g/cm³", "Neighbours: K has 8 S (4 at 3.16 and 4 at 3.36 Å) [KS₈ triangular dodecahedron]. Ag has 4 S at 2.56 Å [AgS₄, with angles of 97 and 140°]. P has 4 S at 2.07 Å. S has 1 P at 2.07 Å, 2 Ag at 2.56 Å and 2 K at 3.16 and 3.36 Å. The shortest K–Ag distance is 3.86 Å.", "Formation energy: −0.493 eV per atom, from bcc K (space group Im-3m), fcc Ag (space group Fm-3m), black P (space group Cmce; measured enthalpies start from red P or else from white P, which lies higher) and orthorhombic S₈ (space group Fddd).", "Magnetism: no moments survive from a start with parallel spins.", "Band gap (vdW-DF-cx): 1.04 eV, indirect, from the zone-boundary point k = (0, 0, 1) to Γ. The least direct gap is 1.56 eV, at the zone-boundary point k = (0, 0, 1). Here k is in the reciprocal axes of the conventional cell."]}, "run_times": {"this_calculation": ["VASP, vdW-DF-cx single point, 2 runs (8 atoms): 34 s (3×3×3 k-mesh, spin-polarised, light settings) and 42 s (5×5×5 k-mesh) on 16 vCPUs.", "The learned potential PET-OMat, finite-difference Hessian to precondition DFT's relaxation (8 atoms): 9 s on 4 vCPUs (AMD EPYC).", "VASP, vdW-DF-cx relaxation (8 atoms, 3×3×3 k-mesh, 3 steps): 65 s on 16 vCPUs (Intel Xeon).", "VASP, vdW-DF-cx single point with band energies (8 atoms, 75 k-points, bands at 73 k-points): 75 s on 16 vCPUs (AMD EPYC).", "Together these used 58 vCPU-minutes."]}}